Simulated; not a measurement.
{"formula": "AgMgCrCl6", "space_group": "P-31c", "property": "orbital make-up of the electronic states", "method": {"name": "r²SCAN+U (U = 1 eV on Cr), with Löwdin's projections of the states", "program": "our DFT code", "known_error": "In our tests on eleven compounds of Cr to Ni, VASP's U, which acts on other orbitals than our DFT code's, gave the d states 1 to 9 points more of the valence edge, in one made the lowest empty state another band's, and moved the d states' centre up by up to 0.4 eV and the anion's p down by up to 0.6 in the five where those were compared, while another choice of orbitals often changes a share by 10 to 60% of itself."}, "notes": ["Our DFT code projects the states on free atoms' orbitals, made orthogonal by Löwdin's method, and our own script averages over energy, so counts and shares are approximate.", "A shell's centre is the mean energy of the middle 80% of its filled states, over all its element's atoms, and its marks are the means around their 10% and 90% points. Its count includes its share of the bonds, so a formally empty shell has one too.", "Energies are from the valence-band top, and states are counted down to −12 eV, or −17 for Cr 3d and Cl 3p. A shell may have gaps between its marks, so its centre is a mean and needn't be a level. Weight in a distant band can pull a mark far out, and the centre too.", "The U lowers the filled states of the shell that it acts on and raises the empty ones, so these figures depend on its size.", "The shares of the highest filled and the lowest empty state are means over any states that are degenerate with them. Those within 0.3 eV can differ, since a flatter band nearby can outweigh that state.", "The rest of the states lies in shells that aren't named, such as most elements' outer s, or in no orbital, as between the atoms. Most metals' empty p shells aren't projected on, so their neighbours' counts and shares take in part of that weight.", "The remaining notes are on the crystal's structure and ground state.", "In our tests on five chlorides and bromides, the gap in r²SCAN with a U was up to 1.5 eV too narrow.", "r²SCAN+U can choose the wrong magnetic order, or give one to a crystal that really has none."], "caution": "The crystal's structure or ground state is in some doubt; see the notes after the results.", "values": {"filled_shells": {"Ag 4d": {"electrons_per_atom": 9.9, "centre_eV": -1.47, "lower_mark_eV": -3.1, "upper_mark_eV": -0.3}, "Cr 3d": {"electrons_per_atom": 4.4, "centre_eV": -2.59, "lower_mark_eV": -5.3, "upper_mark_eV": -0.8}, "Cl 3p": {"electrons_per_atom": 5.6, "centre_eV": -2.57, "lower_mark_eV": -4.3, "upper_mark_eV": -0.9}}, "shares_within_0.3_eV_of_the_valence_band_top_percent": {"Ag 4d": 49, "Cl 3p": 44, "Cr 3d": 4, "the rest": 2}, "shares_within_0.3_eV_of_the_conduction_band_bottom_percent": {"Cr 3d": 60, "Cl 3p": 32, "Ag 4d": 1, "the rest": 7}, "shares_of_the_highest_filled_state_percent": {"Cl 3p": 50, "Ag 4d": 43, "Cr 3d": 6, "the rest": 1}, "shares_of_the_lowest_empty_state_percent": {"Cr 3d": 62, "Cl 3p": 27, "the rest": 11}, "other_spins_edge_below_the_valence_band_top_eV": 0.03, "other_spins_edge_above_the_conduction_band_bottom_eV": 1.22, "top_and_bottom_have_opposite_spins": false}, "structure": {"cell": {"a": 6.25, "c": 11.877}, "sites": [["Ag", "2b", 0, 0, 0], ["Mg", "2c", "1/3", "2/3", 0.25], ["Cr", "2d", "2/3", "1/3", 0.25], ["Cl", "12i", 0.0155, 0.3657, 0.6353]], "relaxed_in": "r²SCAN+U (U = 1 eV on Cr)", "starting_structure": "a calculated one from the Alexandria database"}, "ground_state": {"method": "r²SCAN+U", "program": "our DFT code", "energy_above_hull_meV_per_atom": 9, "magnetic_order": "ferromagnetic", "kind_of_order_is_decided_in_this_method": false}, "notes_on_the_results": {"notes": ["The remaining notes are on the crystal's structure and ground state.", "The magnetic order is undecided, since the lowest states are too close to rank with confidence.", "The gap depends on the order: in r²SCAN+U and on the same k-points, another state, with opposed spins and no net moment, has a gap that is 0.09 eV wider."]}, "run_times": {"this_property": ["Our DFT code, r²SCAN+U single point with density of states (18 atoms, 75 k-points, 500-point k-mesh for the density of states, spin-polarised): 54 s on 16 vCPUs (Intel Xeon)."]}}